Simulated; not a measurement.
{"formula": "KNiFeF6", "space_group": "P312", "property": "band gap", "method": {"name": "HSE06, without phonons or spin–orbit coupling", "program": "dft", "known_error": "In our tests on 44 magnetic insulators of 3d metals, HSE06 missed the measured gap, mostly an edge of absorption, by 0.7 eV on average, and was usually too wide."}, "notes": ["The least direct gap is taken within one spin.", "HSE06's band edges were sought on its k-mesh, at points where the ground state's bands lie at or near their edges, and where its own levels pointed to a narrower gap. So a place that symmetry doesn't fix is usually taken from those bands, and is only rough.", "Excitations within a partly filled d shell can absorb light far below this gap.", "Coordinates of k are in the reciprocal axes of the conventional cell.", "The remaining notes are on the crystal's structure and ground state.", "r²SCAN+U can choose the wrong magnetic order, or give one to a crystal that really has none."], "caution": "The crystal's structure or ground state is in some doubt; see the notes after the results.", "structure": {"cell": {"a": 5.276, "c": 5.699}, "sites": [["K", "1a", 0, 0, 0], ["Ni", "1d", "1/3", "2/3", 0.5], ["Fe", "1f", "2/3", "1/3", 0.5], ["F", "6l", 0.3795, 0.0089, 0.6892]], "relaxed_in": "r²SCAN+U (U = 2.4 eV on Ni and 2.5 eV on Fe)", "starting_structure": "a calculated one from the Alexandria database"}, "values": {"band_gap_eV": 4.38, "gap_type": "between opposite spins", "valence_top_at": "M", "conduction_bottom_at": "Γ", "least_direct_gap_eV": 4.81, "least_direct_gap_at": "near k = (0, 0, 0.17)", "sizes_of_the_largest_moments_within_atomic_spheres_μB": {"Fe": 4.13, "Ni": 1.76}}, "ground_state": {"method": "r²SCAN+U", "program": "dft", "energy_above_hull_meV_per_atom": 20, "band_gap_eV": 3.43, "magnetic_order": "ferrimagnetic", "kind_of_order_is_decided_in_this_method": false}, "notes_on_the_results": {"notes": ["The valence top is in the majority spin, and the conduction bottom in the other.", "The remaining notes are on the crystal's structure and ground state.", "The magnetic order is undecided, since the lowest states are too close to rank with confidence."]}, "run_times": {"this_property": ["HSE06 single point with band energies (9 atoms, 4×4×4 k-mesh, bands at 3 k-points, spin-polarised): 52 s on 16 vCPUs (Intel Xeon)."]}}